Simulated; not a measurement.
{"formula": "BaCuScTe2Se", "space_group": "Cmcm", "property": "point defect", "of": {"defect": "Cu vacancy"}, "method": {"name": "r²SCAN+rVV10 supercell at one k-point, searched from several starting structures in PBEsol, corrected for its size, and set against HSE06's band edges", "program": "VASP 6.6.1, with our DFT code for the band edges and the permittivity, and pydefect 0.10.1 for the correction"}, "notes": ["Charges from +1 to −1 were calculated, in a supercell of 48 atoms whose images lie 9.6 Å apart. There, at one mean-value k-point, away from Γ, VASP relaxed seven defect structures with PBEsol, and then, with r²SCAN+rVV10, the best at each charge that the defect held. A relaxation stops, often at its first step in the second functional, once it is predicted to gain under 4 meV more in the first or 8 meV in the second, and that gain is counted. One that runs out of steps may have up to 50 meV left. The size correction (after Kumagai and Oba) uses a static permittivity of 15 to 25 by axis.", "The remaining notes are on the crystal's structure and ground state.", "r²SCAN+rVV10 puts Cu's and Ag's filled d levels too high, so such a compound's gap is typically 0.6 to 1.1 eV too narrow, and can close.", "With spin–orbit coupling a gap in r²SCAN+rVV10 is usually too narrow, so it needn't be nearer the real one than the gap without."], "values": {"host_band_gap_eV": 1.01, "stable_charges": [0, -1], "transition_levels": [{"charges": "0/-1", "above_valence_band_eV": 0.01, "below_conduction_band_eV": 1.0, "kind": "shallow acceptor"}], "formation_energy_with_fermi_level_at_valence_band_top_eV": {"+1": 1.2, "0": 0.64, "-1": 0.66}, "formation_energy_with_fermi_level_in_mid_gap_eV": 0.15, "growth_for_these_energies": {"favours_the_defect": "most", "chemical_potentials_from_elements_at_0_K_eV": {"Cu": -0.08}, "in_equilibrium_with": ["solid BaCuScSe₃ from OQMD", "solid BaCuScTe₃ from OQMD", "solid BaTe₂ from the Materials Project", "solid BaSc₂Se₄ (structure by analogy)"]}, "opposite_growth": {"chemical_potentials_from_elements_at_0_K_eV": {"Cu": 0.0}, "in_equilibrium_with": ["elemental Cu"], "adds_to_formation_energy_eV": 0.08}}, "structure": {"cell": {"a": 4.225, "b": 14.522, "c": 10.556}, "sites": [["Ba", "4c", 0, 0.2656, 0.25], ["Cu", "4c", 0, 0.5277, 0.25], ["Sc", "4a", 0, 0, 0], ["Te", "8f", 0, 0.3652, 0.5535], ["Se", "4c", 0, 0.9393, 0.25]], "relaxed_in": "r²SCAN+rVV10", "starting_structure": "a calculated one from the Open Quantum Materials Database"}, "ground_state": {"method": "r²SCAN+rVV10", "program": "our DFT code", "energy_above_hull_meV_per_atom": 4, "magnetic_order": "none"}, "notes_on_the_results": {"notes": ["Aligned by the mean electrostatic potential, HSE06's valence-band top lies 0.36 eV below r²SCAN+rVV10's, and its conduction-band bottom 0.14 eV above r²SCAN+rVV10's, whose gap is 0.51 eV with the supercell's settings. These values leave out spin–orbit coupling, which narrows the ground state's gap by 0.14 eV. Unless it is said below, a deep level stays put while those edges move, so its depth changes by that edge's shift.", "The level (0/−1) is shallow: no deeper state of its hole was found by a search that began in PBEsol, and a hydrogen-like model with a calculated band mass of 0.4 free-electron masses binds it by roughly 0.015 eV. No positive state was found to be stable in the gap (though the crossing (+1/−1) lies only 0.27 eV inside the valence band).", "At a charge of −1, its 2 nearest Se (at first 2.47 Å away) move about 0.05 Å outwards, and its 2 nearest Te (at first 2.59 Å away) move about 0.05 Å inwards.", "At a charge of +1 it or the atoms near it can rearrange, but the best such structure that was found misses being stable by 0.55 eV where it comes nearest: its 2 nearest Se (at first 2.47 Å away) move about 0.1 Å outwards, and its 2 nearest Te (at first 2.59 Å away) move about 0.65 Å inwards, and two Te have formed a bond of 2.92 Å.", "These energies put the crystal 4 meV per atom above its competing phases of other formulas, which is within the functional's error, so it is taken as level with them, which narrows the chemical potentials' range or fixes them.", "With the Fermi level less than 0.36 eV below the conduction-band bottom its energy is below zero, so it would form until it had pushed the Fermi level back."], "on_the_method": {"known_error": "This sort of defect wasn't checked systematically, but donors' levels deeper than 0.1 eV were 0.4 eV from measured ones on average, and anion vacancies' 0.6 eV; formation energies were 0.5 eV off for Schottky and Frenkel pairs, nearly all in halides, and a like calculation of neutral oxygen vacancies was 0.8 eV off."}}, "run_times": {"this_property": ["Our DFT code, r²SCAN single point, 2 runs (12 atoms): 16 s (48 k-points) and 30 s (144 k-points) on 4 vCPUs (AMD EPYC).", "Our DFT code, r²SCAN single point with band energies (12 atoms, 96 k-points, bands at 99 k-points): 16 s on 16 vCPUs (AMD EPYC).", "Our DFT code, r²SCAN single point with band energies (12 atoms, 96 k-points, bands at 8 k-points): 22 s on 4 vCPUs (AMD EPYC).", "Our DFT code, HSE06 single point with band energies (12 atoms, 81 k-points, bands at 1 k-point): 3.4 min on 16 vCPUs (AMD EPYC).", "Our DFT code, HSE06 single point (12 atoms, 81 k-points): 3.7 min on 16 vCPUs (AMD EPYC).", "Our DFT code, r²SCAN single point with band energies (12 atoms, 81 k-points, bands at 4 k-points): 14 s on 4 vCPUs (Intel Xeon).", "Our DFT code, r²SCAN DFPT Γ-point phonons, permittivity and Born charges with their ground state (12 atoms, 96 k-points, 324-point k-mesh for the density and further k-points of its own for the field's response): 3.1 min on 16 vCPUs (AMD EPYC).", "pydefect, finite-size charge corrections, 7 runs: 2 to 3 s each on 4 vCPUs (AMD EPYC), summing to 15 s.", "Its runs, timed or not, include those on the perfect crystal, and any on an element, but not those behind its hull of competing phases."]}}